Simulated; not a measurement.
{"material": "amorphous GeMgO₃ on 4H-SiC", "family": "amorphous insulators on GaN and silicon carbide", "design": {"channel": "4H-SiC", "host": "Ge", "guest": "Mg", "share": 0.5, "nitrogen": 0}, "what": "one periodic stack of amorphous GeMgO₃ and 4H-SiC(0001), with two interfaces", "formula": "Mg22C120Ge22H24O78Si120", "method": "Quenched from the melt with the learned potential PET-MAD, and partly relaxed in r²SCAN with the channel's inner planes held. The barriers use this stack's line-up, HSE06 edges for the channel, and dielectric-dependent PBE0 edges for the vibrating glass. The channel is two mirrored halves, whose backs are capped with hydrogen and face each other across a gap.", "check_against_measurements": {"summary": "Barriers for holes were compared with 18 photoemission values from three groups, mostly of simple oxides on GaN. A change of insulator within one group's values was 0.63 eV off, against 1.03 eV for predicting no change, but among the metal oxides alone it was hardly better than predicting no change. Barriers for electrons failed the same check (1.6 eV off, no better than no change), and oxynitrides, the interface's own dipole and the other properties are unchecked.", "properties": {"barrier for holes": {"bar": "missed, with an error in a change of 0.63 eV, where 0.5 was allowed and predicting no change gives 1.03", "least_change_taken_as_resolved": "0.65 eV"}}, "failed": {"barrier for electrons": "an error in a change of 1.63 eV, against a bar of 0.50 and 1.60 for predicting no change"}}, "known_limit": "Against 12 measured cases on GaN and SiC, ten of this method's conduction edges were within about 0.8 eV, as often high as low. MgO's was about 3 eV too low, and that of an oxide of Al and Ti 1.5 eV too high. So a change in the barrier for electrons between insulators was no better than predicting none.", "caveats": ["By our own rule, a cell is partly crystallised if its cations' strongest Bragg peak is over half a perfect crystal's. Glassy ones have 0.15 to 0.4 of it, and some lie between.", "The hybrid's gaps of these glasses can miss those of real films by about 2 eV either way. Silica's is 9.9 eV against a measured 8.9 (Afanas'ev and Stesmans, 2000), and MgO's barriers on GaN are 2.3 eV for holes and 0.1 for electrons, against a measured 1.2 and 2.8 (Supardan and colleagues, 2019)."], "quench_ps": 14.1, "partly_crystallised": false, "strongest_bragg_peak_of_the_cations": 0.23, "barriers_ev": {"electrons": -1.197, "holes": 3.992}, "r2scan_gap_at_one_k_point_ev": 1.371, "largest_force_left_ev_angstrom": 0.045, "structure_from_learned_potential": {"lattice_angstrom": [[9.228, 5.328, 0.0], [-9.228, 5.328, 0.0], [0.0, 0.0, 45.435]], "sites_fractional": [["Si", 0.9999, 0.4972, 0.6048], ["Si", 0.1626, 0.8343, 0.6041], ["Si", 0.997, 0.9968, 0.6007], ["Si", 0.1698, 0.3354, 0.6026], ["Si", 0.3354, 0.6664, 0.6032], ["Si", 0.3303, 0.1626, 0.6021], ["Si", 0.5029, 0.4944, 0.6038], ["Si", 0.6651, 0.8285, 0.6036], ["Si", 0.498, 0.002, 0.6043], ["Si", 0.6672, 0.3341, 0.6028], ["Si", 0.8372, 0.6706, 0.604], ["Si", 0.8373, 0.1664, 0.6047], ["C", 0.1661, 0.6671, 0.5906], ["C", 0.332, 0.9973, 0.5893], ["C", 0.1658, 0.1656, 0.5888], ["C", 0.3385, 0.5008, 0.5894], ["C", 0.5015, 0.8364, 0.5903], ["C", 0.499, 0.3289, 0.5889], ["C", 0.6673, 0.6641, 0.5898], ["C", 0.8299, 0.9976, 0.5893], ["C", 0.6677, 0.1662, 0.5908], ["C", 0.8344, 0.5015, 0.5902], ["C", 0.9998, 0.8325, 0.5881], ["C", 0.0006, 0.3327, 0.589], ["Si", 0.1661, 0.6666, 0.5486], ["Si", 0.3331, 0.999, 0.5478], ["Si", 0.1665, 0.1667, 0.5475], ["Si", 0.3344, 0.5002, 0.548], ["Si", 0.5003, 0.8343, 0.5482], ["Si", 0.4998, 0.3327, 0.5476], ["Si", 0.6668, 0.6662, 0.5481], ["Si", 0.8323, 0.9997, 0.5478], ["Si", 0.6669, 0.1664, 0.5484], ["Si", 0.8338, 0.5005, 0.5483], ["Si", 0.9999, 0.8326, 0.5473], ["Si", 0.9998, 0.3333, 0.5481], ["C", 0.1667, 0.5, 0.534], ["C", 0.3333, 0.8333, 0.534], ["C", 0.1667, 1.0, 0.534], ["C", 0.3333, 0.3333, 0.534], ["C", 0.5, 0.6667, 0.534], ["C", 0.5, 0.1667, 0.534], ["C", 0.6667, 0.5, 0.534], ["C", 0.8333, 0.8333, 0.534], ["C", 0.6667, 1.0, 0.534], ["C", 0.8333, 0.3333, 0.534], ["C", 0.0, 0.6667, 0.534], ["C", 0.0, 0.1667, 0.534], ["Si", 0.1667, 0.5, 0.4923], ["Si", 0.3333, 0.8333, 0.4923], ["Si", 0.1667, 1.0, 0.4923], ["Si", 0.3333, 0.3333, 0.4923], ["Si", 0.5, 0.6667, 0.4923], ["Si", 0.5, 0.1667, 0.4923], ["Si", 0.6667, 0.5, 0.4923], ["Si", 0.8333, 0.8333, 0.4923], ["Si", 0.6667, 1.0, 0.4923], ["Si", 0.8333, 0.3333, 0.4923], ["Si", 0.0, 0.6667, 0.4923], ["Si", 0.0, 0.1667, 0.4923], ["C", 0.1667, 0.6667, 0.4784], ["C", 0.3333, 0.0, 0.4784], ["C", 0.1667, 0.1667, 0.4784], ["C", 0.3333, 0.5, 0.4784], ["C", 0.5, 0.8333, 0.4784], ["C", 0.5, 0.3333, 0.4784], ["C", 0.6667, 0.6667, 0.4784], ["C", 0.8333, 0.0, 0.4784], ["C", 0.6667, 0.1667, 0.4784], ["C", 0.8333, 0.5, 0.4784], ["C", 0.0, 0.8333, 0.4784], ["C", 0.0, 0.3333, 0.4784], ["Si", 0.1667, 0.6667, 0.4369], ["Si", 0.3333, 0.0, 0.4369], ["Si", 0.1667, 0.1667, 0.4369], ["Si", 0.3333, 0.5, 0.4369], ["Si", 0.5, 0.8333, 0.4369], ["Si", 0.5, 0.3333, 0.4369], ["Si", 0.6667, 0.6667, 0.4369], ["Si", 0.8333, 0.0, 0.4369], ["Si", 0.6667, 0.1667, 0.4369], ["Si", 0.8333, 0.5, 0.4369], ["Si", 0.0, 0.8333, 0.4369], ["Si", 0.0, 0.3333, 0.4369], ["C", 1.0, 0.5, 0.4232], ["C", 0.1667, 0.8333, 0.4232], ["C", 0.0, 0.0, 0.4232], ["C", 0.1667, 0.3333, 0.4232], ["C", 0.3333, 0.6667, 0.4232], ["C", 0.3333, 0.1667, 0.4232], ["C", 0.5, 0.5, 0.4232], ["C", 0.6667, 0.8333, 0.4232], ["C", 0.5, 1.0, 0.4232], ["C", 0.6667, 0.3333, 0.4232], ["C", 0.8333, 0.6667, 0.4232], ["C", 0.8333, 0.1667, 0.4232], ["Si", 1.0, 0.5, 0.3815], ["Si", 0.1667, 0.8333, 0.3815], ["Si", 0.0, 0.0, 0.3815], ["Si", 0.1667, 0.3333, 0.3815], ["Si", 0.3333, 0.6667, 0.3815], ["Si", 0.3333, 0.1667, 0.3815], ["Si", 0.5, 0.5, 0.3815], ["Si", 0.6667, 0.8333, 0.3815], ["Si", 0.5, 1.0, 0.3815], ["Si", 0.6667, 0.3333, 0.3815], ["Si", 0.8333, 0.6667, 0.3815], ["Si", 0.8333, 0.1667, 0.3815], ["C", 0.1667, 0.6667, 0.3676], ["C", 0.3333, 0.0, 0.3676], ["C", 0.1667, 0.1667, 0.3676], ["C", 0.3333, 0.5, 0.3676], ["C", 0.5, 0.8333, 0.3676], ["C", 0.5, 0.3333, 0.3676], ["C", 0.6667, 0.6667, 0.3676], ["C", 0.8333, 0.0, 0.3676], ["C", 0.6667, 0.1667, 0.3676], ["C", 0.8333, 0.5, 0.3676], ["C", 0.0, 0.8333, 0.3676], ["C", 0.0, 0.3333, 0.3676], ["H", 0.1667, 0.6667, 0.3441], ["H", 0.3333, 0.0, 0.3441], ["H", 0.1667, 0.1667, 0.3441], ["H", 0.3333, 0.5, 0.3441], ["H", 0.5, 0.8333, 0.3441], ["H", 0.5, 0.3333, 0.3441], ["H", 0.6667, 0.6667, 0.3441], ["H", 0.8333, 0.0, 0.3441], ["H", 0.6667, 0.1667, 0.3441], ["H", 0.8333, 0.5, 0.3441], ["H", 0.0, 0.8333, 0.3441], ["H", 0.0, 0.3333, 0.3441], ["Si", 0.9989, 0.5019, 0.0011], ["Si", 0.1692, 0.8369, 0.9991], ["Si", 0.0001, 0.0037, 1.0], ["Si", 0.1665, 0.335, 0.9995], ["Si", 0.3324, 0.6671, 0.9974], ["Si", 0.3346, 0.1698, 0.9985], ["Si", 0.4984, 0.5011, 0.9985], ["Si", 0.6696, 0.8386, 0.9995], ["Si", 0.498, 0.0005, 0.9994], ["Si", 0.665, 0.3382, 0.002], ["Si", 0.8354, 0.6746, 0.0014], ["Si", 0.832, 0.1723, 0.0011], ["C", 0.1669, 0.6678, 0.0134], ["C", 0.3341, 0.0028, 0.0137], ["C", 0.1662, 0.1679, 0.0132], ["C", 0.3335, 0.5013, 0.0132], ["C", 0.5009, 0.8345, 0.0126], ["C", 0.4994, 0.3373, 0.0141], ["C", 0.666, 0.6698, 0.0131], ["C", 0.834, 0.0047, 0.0138], ["C", 0.6651, 0.1699, 0.0142], ["C", 0.8335, 0.5057, 0.0145], ["C", 0.001, 0.8384, 0.014], ["C", 0.0, 0.3358, 0.0142], ["Si", 0.1673, 0.6669, 0.0549], ["Si", 0.3335, 0.0005, 0.0549], ["Si", 0.1667, 0.1667, 0.0549], ["Si", 0.3334, 0.5003, 0.0547], ["Si", 0.4998, 0.8331, 0.0546], ["Si", 0.4993, 0.3339, 0.0553], ["Si", 0.6659, 0.667, 0.0551], ["Si", 0.8334, 0.0008, 0.0554], ["Si", 0.6659, 0.1668, 0.0556], ["Si", 0.8335, 0.5014, 0.0559], ["Si", 0.0006, 0.8345, 0.0554], ["Si", 0.0005, 0.3339, 0.0555], ["C", 0.1667, 0.5, 0.0692], ["C", 0.3333, 0.8333, 0.0692], ["C", 0.1667, 1.0, 0.0692], ["C", 0.3333, 0.3333, 0.0692], ["C", 0.5, 0.6667, 0.0692], ["C", 0.5, 0.1667, 0.0692], ["C", 0.6667, 0.5, 0.0692], ["C", 0.8333, 0.8333, 0.0692], ["C", 0.6667, 1.0, 0.0692], ["C", 0.8333, 0.3333, 0.0692], ["C", 0.0, 0.6667, 0.0692], ["C", 0.0, 0.1667, 0.0692], ["Si", 0.1667, 0.5, 0.1108], ["Si", 0.3333, 0.8333, 0.1108], ["Si", 0.1667, 1.0, 0.1108], ["Si", 0.3333, 0.3333, 0.1108], ["Si", 0.5, 0.6667, 0.1108], ["Si", 0.5, 0.1667, 0.1108], ["Si", 0.6667, 0.5, 0.1108], ["Si", 0.8333, 0.8333, 0.1108], ["Si", 0.6667, 1.0, 0.1108], ["Si", 0.8333, 0.3333, 0.1108], ["Si", 0.0, 0.6667, 0.1108], ["Si", 0.0, 0.1667, 0.1108], ["C", 0.1667, 0.6667, 0.1247], ["C", 0.3333, 0.0, 0.1247], ["C", 0.1667, 0.1667, 0.1247], ["C", 0.3333, 0.5, 0.1247], ["C", 0.5, 0.8333, 0.1247], ["C", 0.5, 0.3333, 0.1247], ["C", 0.6667, 0.6667, 0.1247], ["C", 0.8333, 0.0, 0.1247], ["C", 0.6667, 0.1667, 0.1247], ["C", 0.8333, 0.5, 0.1247], ["C", 0.0, 0.8333, 0.1247], ["C", 0.0, 0.3333, 0.1247], ["Si", 0.1667, 0.6667, 0.1663], ["Si", 0.3333, 0.0, 0.1663], ["Si", 0.1667, 0.1667, 0.1663], ["Si", 0.3333, 0.5, 0.1663], ["Si", 0.5, 0.8333, 0.1663], ["Si", 0.5, 0.3333, 0.1663], ["Si", 0.6667, 0.6667, 0.1663], ["Si", 0.8333, 0.0, 0.1663], ["Si", 0.6667, 0.1667, 0.1663], ["Si", 0.8333, 0.5, 0.1663], ["Si", 0.0, 0.8333, 0.1663], ["Si", 0.0, 0.3333, 0.1663], ["C", 1.0, 0.5, 0.18], ["C", 0.1667, 0.8333, 0.18], ["C", 0.0, 0.0, 0.18], ["C", 0.1667, 0.3333, 0.18], ["C", 0.3333, 0.6667, 0.18], ["C", 0.3333, 0.1667, 0.18], ["C", 0.5, 0.5, 0.18], ["C", 0.6667, 0.8333, 0.18], ["C", 0.5, 1.0, 0.18], ["C", 0.6667, 0.3333, 0.18], ["C", 0.8333, 0.6667, 0.18], ["C", 0.8333, 0.1667, 0.18], ["Si", 1.0, 0.5, 0.2217], ["Si", 0.1667, 0.8333, 0.2217], ["Si", 0.0, 0.0, 0.2217], ["Si", 0.1667, 0.3333, 0.2217], ["Si", 0.3333, 0.6667, 0.2217], ["Si", 0.3333, 0.1667, 0.2217], ["Si", 0.5, 0.5, 0.2217], ["Si", 0.6667, 0.8333, 0.2217], ["Si", 0.5, 1.0, 0.2217], ["Si", 0.6667, 0.3333, 0.2217], ["Si", 0.8333, 0.6667, 0.2217], ["Si", 0.8333, 0.1667, 0.2217], ["C", 0.1667, 0.6667, 0.2356], ["C", 0.3333, 0.0, 0.2356], ["C", 0.1667, 0.1667, 0.2356], ["C", 0.3333, 0.5, 0.2356], ["C", 0.5, 0.8333, 0.2356], ["C", 0.5, 0.3333, 0.2356], ["C", 0.6667, 0.6667, 0.2356], ["C", 0.8333, 0.0, 0.2356], ["C", 0.6667, 0.1667, 0.2356], ["C", 0.8333, 0.5, 0.2356], ["C", 0.0, 0.8333, 0.2356], ["C", 0.0, 0.3333, 0.2356], ["H", 0.1667, 0.6667, 0.2591], ["H", 0.3333, 0.0, 0.2591], ["H", 0.1667, 0.1667, 0.2591], ["H", 0.3333, 0.5, 0.2591], ["H", 0.5, 0.8333, 0.2591], ["H", 0.5, 0.3333, 0.2591], ["H", 0.6667, 0.6667, 0.2591], ["H", 0.8333, 0.0, 0.2591], ["H", 0.6667, 0.1667, 0.2591], ["H", 0.8333, 0.5, 0.2591], ["H", 0.0, 0.8333, 0.2591], ["H", 0.0, 0.3333, 0.2591], ["Mg", 0.0313, 0.1705, 0.659], ["O", 0.1548, 0.7218, 0.7406], ["O", 0.2341, 0.4588, 0.8998], ["O", 0.0537, 0.9217, 0.7432], ["Mg", 0.4282, 0.818, 0.6679], ["O", 0.6978, 0.7037, 0.9179], ["O", 0.7537, 0.8704, 0.8665], ["O", 0.8286, 0.1833, 0.9645], ["O", 0.1822, 0.4457, 0.7504], ["O", 0.372, 0.928, 0.8599], ["Mg", 0.3248, 0.4935, 0.9433], ["Ge", 0.3961, 0.089, 0.6645], ["O", 0.9553, 0.3264, 0.9189], ["O", 0.1034, 0.7064, 0.8423], ["Mg", 0.6743, 0.5214, 0.9409], ["O", 0.02, 0.7475, 0.691], ["Ge", 0.0603, 0.0486, 0.72], ["O", 0.1754, 0.3394, 0.6379], ["Ge", 0.6683, 0.7551, 0.6748], ["O", 0.5056, 0.0028, 0.9637], ["O", 0.1506, 0.8538, 0.6402], ["O", 0.6363, 0.2144, 0.7564], ["O", 0.5294, 0.8468, 0.9062], ["Ge", 0.6876, 0.1279, 0.7823], ["O", 0.918, 0.1008, 0.7252], ["Ge", 0.8177, 0.3393, 0.9437], ["O", 0.6693, 0.3343, 0.6393], ["O", 0.0828, 0.5699, 0.7914], ["O", 0.6163, 0.3122, 0.8602], ["O", 0.6728, 0.3515, 0.9654], ["Mg", 0.0792, 0.9483, 0.784], ["O", 0.4864, 0.2514, 0.6851], ["Ge", 0.6954, 0.4731, 0.8408], ["O", 0.1067, 0.0431, 0.6834], ["Mg", 0.338, 0.839, 0.9022], ["Mg", 0.1747, 0.5043, 0.6604], ["O", 0.163, 0.332, 0.9637], ["O", 0.2499, 0.6629, 0.6902], ["O", 0.1005, 0.9367, 0.8627], ["Ge", 0.9425, 0.1183, 0.8117], ["O", 0.9856, 0.1439, 0.8509], ["O", 0.729, 0.1968, 0.7028], ["O", 0.8145, 0.9267, 0.8095], ["Ge", 0.2212, 0.8997, 0.8403], ["O", 0.1815, 0.2336, 0.7306], ["O", 0.9981, 0.4855, 0.6404], ["Mg", 0.0202, 0.1871, 0.9376], ["O", 0.9839, 0.8406, 0.9162], ["O", 0.5076, 0.7283, 0.8122], ["O", 0.0478, 0.3328, 0.6868], ["Ge", 0.9975, 0.8554, 0.6608], ["O", 0.8386, 0.6894, 0.9637], ["Ge", 0.0526, 0.3004, 0.7237], ["O", 0.3314, 0.6571, 0.9622], ["O", 0.3054, 0.0055, 0.9108], ["Mg", 0.0176, 0.6761, 0.9429], ["O", 0.9855, 0.0023, 0.9626], ["Mg", 0.9646, 0.6386, 0.882], ["Mg", 0.4603, 0.1298, 0.9404], ["Ge", 0.6533, 0.8141, 0.7863], ["O", 0.1391, 0.1588, 0.9022], ["O", 0.5017, 0.6023, 0.8702], ["O", 0.8518, 0.6937, 0.6401], ["O", 0.8093, 0.4674, 0.8129], ["Mg", 0.8777, 0.8204, 0.841], ["O", 0.8662, 0.2145, 0.7961], ["Ge", 0.4571, 0.5655, 0.8323], ["O", 0.6221, 0.5789, 0.6887], ["O", 0.5184, 0.4798, 0.6394], ["O", 0.8266, 0.4915, 0.9185], ["O", 0.6656, 0.1971, 0.9216], ["Ge", 0.8436, 0.8468, 0.9416], ["O", 0.5906, 0.5236, 0.8187], ["Ge", 0.7449, 0.3423, 0.7246], ["O", 0.9846, 0.9884, 0.6366], ["Mg", 0.2513, 0.3143, 0.7719], ["O", 0.7317, 0.1289, 0.8666], ["O", 0.9739, 0.4914, 0.9648], ["O", 0.8423, 0.0237, 0.9154], ["Mg", 0.658, 0.0063, 0.9386], ["O", 0.1617, 0.8315, 0.9644], ["Ge", 0.0934, 0.548, 0.7541], ["O", 0.5872, 0.8385, 0.6944], ["Ge", 0.1441, 0.9982, 0.902], ["O", 0.4811, 0.0043, 0.6421], ["Ge", 0.1855, 0.771, 0.7024], ["O", 0.6516, 0.9591, 0.7654], ["O", 0.77, 0.4484, 0.6888], ["O", 0.322, 0.1527, 0.6382], ["Ge", 0.6099, 0.7542, 0.8914], ["O", 0.7546, 0.4957, 0.743], ["Mg", 0.8364, 0.321, 0.6644], ["O", 0.6504, 0.8148, 0.6398], ["O", 0.0922, 0.141, 0.7931], ["Ge", 0.0847, 0.4828, 0.8988], ["Ge", 0.834, 0.0553, 0.8772], ["O", 0.8062, 0.6312, 0.8604], ["O", 0.3375, 0.9466, 0.6917], ["Ge", 0.6056, 0.4219, 0.6666], ["Mg", 0.7724, 0.3142, 0.8863], ["O", 0.2562, 0.9906, 0.8067], ["O", 0.8479, 0.8361, 0.6878], ["O", 0.3457, 0.1803, 0.9637], ["O", 0.2875, 0.415, 0.8319], ["O", 0.8501, 0.1688, 0.6405], ["Mg", 0.7049, 0.0131, 0.7178], ["O", 0.3398, 0.6653, 0.6385], ["O", 0.94, 0.3937, 0.7367], ["O", 0.6958, 0.8574, 0.9627], ["O", 0.4305, 0.3204, 0.7757], ["O", 0.9676, 0.4547, 0.8693], ["Mg", 0.6174, 0.4956, 0.772], ["Mg", 0.8195, 0.642, 0.7101], ["Mg", 0.4336, 0.1511, 0.7856], ["O", 0.5584, 0.0981, 0.8083], ["O", 0.502, 0.5022, 0.9621], ["O", 0.6664, 0.6966, 0.7636], ["Mg", 0.5537, 0.1019, 0.8502], ["Ge", 0.9819, 0.6252, 0.8118], ["O", 0.9526, 0.7696, 0.8048], ["Mg", 0.1944, 0.3052, 0.869], ["O", 0.1352, 0.6665, 0.9076]]}, "structure_after_r2scan": {"lattice_angstrom": [[9.228, 5.328, 0.0], [-9.228, 5.328, 0.0], [0.0, 0.0, 45.435]], "sites_fractional": [["Si", 0.9991, 0.4959, 0.6046], ["Si", 0.1623, 0.8332, 0.6038], ["Si", 0.9963, 0.9958, 0.6006], ["Si", 0.169, 0.3339, 0.6024], ["Si", 0.3341, 0.6644, 0.603], ["Si", 0.3295, 0.1617, 0.602], ["Si", 0.5019, 0.4934, 0.6037], ["Si", 0.6642, 0.8274, 0.6035], ["Si", 0.4971, 0.0007, 0.604], ["Si", 0.6665, 0.3331, 0.6026], ["Si", 0.8361, 0.6692, 0.6037], ["Si", 0.8363, 0.165, 0.6044], ["C", 0.1654, 0.666, 0.5906], ["C", 0.3314, 0.9965, 0.5894], ["C", 0.165, 0.1644, 0.5888], ["C", 0.3375, 0.4994, 0.5893], ["C", 0.5006, 0.8349, 0.5904], ["C", 0.4982, 0.328, 0.5889], ["C", 0.6665, 0.6633, 0.5899], ["C", 0.8292, 0.9962, 0.5893], ["C", 0.6669, 0.1651, 0.5908], ["C", 0.8337, 0.5004, 0.5903], ["C", 0.9992, 0.8316, 0.5882], ["C", 1.0, 0.3317, 0.589], ["Si", 0.166, 0.6664, 0.5485], ["Si", 0.3329, 0.9989, 0.5477], ["Si", 0.1664, 0.1665, 0.5475], ["Si", 0.3343, 0.4999, 0.5479], ["Si", 0.5002, 0.8341, 0.5482], ["Si", 0.4996, 0.3325, 0.5476], ["Si", 0.6666, 0.666, 0.5481], ["Si", 0.8321, 0.9994, 0.5478], ["Si", 0.6668, 0.1662, 0.5483], ["Si", 0.8337, 0.5004, 0.5482], ["Si", 0.9998, 0.8325, 0.5473], ["Si", 0.9998, 0.3331, 0.548], ["C", 0.1667, 0.5, 0.534], ["C", 0.3333, 0.8333, 0.534], ["C", 0.1667, 1.0, 0.534], ["C", 0.3333, 0.3333, 0.534], ["C", 0.5, 0.6667, 0.534], ["C", 0.5, 0.1667, 0.534], ["C", 0.6667, 0.5, 0.534], ["C", 0.8333, 0.8333, 0.534], ["C", 0.6667, 1.0, 0.534], ["C", 0.8333, 0.3333, 0.534], ["C", 0.0, 0.6667, 0.534], ["C", 0.0, 0.1667, 0.534], ["Si", 0.1667, 0.5, 0.4923], ["Si", 0.3333, 0.8333, 0.4923], ["Si", 0.1667, 1.0, 0.4923], ["Si", 0.3333, 0.3333, 0.4923], ["Si", 0.5, 0.6667, 0.4923], ["Si", 0.5, 0.1667, 0.4923], ["Si", 0.6667, 0.5, 0.4923], ["Si", 0.8333, 0.8333, 0.4923], ["Si", 0.6667, 1.0, 0.4923], ["Si", 0.8333, 0.3333, 0.4923], ["Si", 0.0, 0.6667, 0.4923], ["Si", 0.0, 0.1667, 0.4923], ["C", 0.1667, 0.6667, 0.4784], ["C", 0.3333, 0.0, 0.4784], ["C", 0.1667, 0.1667, 0.4784], ["C", 0.3333, 0.5, 0.4784], ["C", 0.5, 0.8333, 0.4784], ["C", 0.5, 0.3333, 0.4784], ["C", 0.6667, 0.6667, 0.4784], ["C", 0.8333, 0.0, 0.4784], ["C", 0.6667, 0.1667, 0.4784], ["C", 0.8333, 0.5, 0.4784], ["C", 0.0, 0.8333, 0.4784], ["C", 0.0, 0.3333, 0.4784], ["Si", 0.1667, 0.6667, 0.4369], ["Si", 0.3333, 0.0, 0.4369], ["Si", 0.1667, 0.1667, 0.4369], ["Si", 0.3333, 0.5, 0.4369], ["Si", 0.5, 0.8333, 0.4369], ["Si", 0.5, 0.3333, 0.4369], ["Si", 0.6667, 0.6667, 0.4369], ["Si", 0.8333, 0.0, 0.4369], ["Si", 0.6667, 0.1667, 0.4369], ["Si", 0.8333, 0.5, 0.4369], ["Si", 0.0, 0.8333, 0.4369], ["Si", 0.0, 0.3333, 0.4369], ["C", 1.0, 0.5, 0.4232], ["C", 0.1667, 0.8333, 0.4232], ["C", 0.0, 0.0, 0.4232], ["C", 0.1667, 0.3333, 0.4232], ["C", 0.3333, 0.6667, 0.4232], ["C", 0.3333, 0.1667, 0.4232], ["C", 0.5, 0.5, 0.4232], ["C", 0.6667, 0.8333, 0.4232], ["C", 0.5, 1.0, 0.4232], ["C", 0.6667, 0.3333, 0.4232], ["C", 0.8333, 0.6667, 0.4232], ["C", 0.8333, 0.1667, 0.4232], ["Si", 1.0, 0.5, 0.3815], ["Si", 0.1667, 0.8333, 0.3815], ["Si", 0.0, 0.0, 0.3815], ["Si", 0.1667, 0.3333, 0.3815], ["Si", 0.3333, 0.6667, 0.3815], ["Si", 0.3333, 0.1667, 0.3815], ["Si", 0.5, 0.5, 0.3815], ["Si", 0.6667, 0.8333, 0.3815], ["Si", 0.5, 1.0, 0.3815], ["Si", 0.6667, 0.3333, 0.3815], ["Si", 0.8333, 0.6667, 0.3815], ["Si", 0.8333, 0.1667, 0.3815], ["C", 0.1667, 0.6667, 0.3676], ["C", 0.3333, 0.0, 0.3676], ["C", 0.1667, 0.1667, 0.3676], ["C", 0.3333, 0.5, 0.3676], ["C", 0.5, 0.8333, 0.3676], ["C", 0.5, 0.3333, 0.3676], ["C", 0.6667, 0.6667, 0.3676], ["C", 0.8333, 0.0, 0.3676], ["C", 0.6667, 0.1667, 0.3676], ["C", 0.8333, 0.5, 0.3676], ["C", 0.0, 0.8333, 0.3676], ["C", 0.0, 0.3333, 0.3676], ["H", 0.1667, 0.6667, 0.3441], ["H", 0.3333, 0.0, 0.3441], ["H", 0.1667, 0.1667, 0.3441], ["H", 0.3333, 0.5, 0.3441], ["H", 0.5, 0.8333, 0.3441], ["H", 0.5, 0.3333, 0.3441], ["H", 0.6667, 0.6667, 0.3441], ["H", 0.8333, 0.0, 0.3441], ["H", 0.6667, 0.1667, 0.3441], ["H", 0.8333, 0.5, 0.3441], ["H", 0.0, 0.8333, 0.3441], ["H", 0.0, 0.3333, 0.3441], ["Si", 0.9987, 0.4996, 0.0013], ["Si", 0.169, 0.8353, 0.9992], ["Si", 0.0004, 0.002, 0.0004], ["Si", 0.1664, 0.3331, 0.9997], ["Si", 0.3321, 0.6658, 0.9974], ["Si", 0.3346, 0.168, 0.9985], ["Si", 0.4989, 0.4994, 0.9988], ["Si", 0.6696, 0.8366, 0.9997], ["Si", 0.4981, 0.9984, 0.9994], ["Si", 0.665, 0.3359, 0.0021], ["Si", 0.8355, 0.6721, 0.0019], ["Si", 0.8323, 0.1704, 0.0014], ["C", 0.1668, 0.6665, 0.0132], ["C", 0.3341, 0.0012, 0.0135], ["C", 0.1666, 0.1667, 0.0131], ["C", 0.3335, 0.5001, 0.013], ["C", 0.5007, 0.8327, 0.0125], ["C", 0.4994, 0.3354, 0.014], ["C", 0.6663, 0.6682, 0.0131], ["C", 0.8341, 0.0032, 0.0138], ["C", 0.6651, 0.1679, 0.0141], ["C", 0.8334, 0.5035, 0.0144], ["C", 0.0013, 0.8368, 0.014], ["C", 0.0002, 0.3343, 0.0142], ["Si", 0.1672, 0.6665, 0.0549], ["Si", 0.3335, 0.0001, 0.0549], ["Si", 0.1667, 0.1663, 0.055], ["Si", 0.3334, 0.5, 0.0548], ["Si", 0.4998, 0.8327, 0.0547], ["Si", 0.4993, 0.3335, 0.0553], ["Si", 0.6659, 0.6666, 0.0553], ["Si", 0.8334, 0.0006, 0.0555], ["Si", 0.6658, 0.1664, 0.0556], ["Si", 0.8334, 0.501, 0.0559], ["Si", 0.0007, 0.8343, 0.0555], ["Si", 0.0005, 0.3336, 0.0556], ["C", 0.1667, 0.5, 0.0692], ["C", 0.3333, 0.8333, 0.0692], ["C", 0.1667, 1.0, 0.0692], ["C", 0.3333, 0.3333, 0.0692], ["C", 0.5, 0.6667, 0.0692], ["C", 0.5, 0.1667, 0.0692], ["C", 0.6667, 0.5, 0.0692], ["C", 0.8333, 0.8333, 0.0692], ["C", 0.6667, 1.0, 0.0692], ["C", 0.8333, 0.3333, 0.0692], ["C", 0.0, 0.6667, 0.0692], ["C", 0.0, 0.1667, 0.0692], ["Si", 0.1667, 0.5, 0.1108], ["Si", 0.3333, 0.8333, 0.1108], ["Si", 0.1667, 1.0, 0.1108], ["Si", 0.3333, 0.3333, 0.1108], ["Si", 0.5, 0.6667, 0.1108], ["Si", 0.5, 0.1667, 0.1108], ["Si", 0.6667, 0.5, 0.1108], ["Si", 0.8333, 0.8333, 0.1108], ["Si", 0.6667, 1.0, 0.1108], ["Si", 0.8333, 0.3333, 0.1108], ["Si", 0.0, 0.6667, 0.1108], ["Si", 0.0, 0.1667, 0.1108], ["C", 0.1667, 0.6667, 0.1247], ["C", 0.3333, 0.0, 0.1247], ["C", 0.1667, 0.1667, 0.1247], ["C", 0.3333, 0.5, 0.1247], ["C", 0.5, 0.8333, 0.1247], ["C", 0.5, 0.3333, 0.1247], ["C", 0.6667, 0.6667, 0.1247], ["C", 0.8333, 0.0, 0.1247], ["C", 0.6667, 0.1667, 0.1247], ["C", 0.8333, 0.5, 0.1247], ["C", 0.0, 0.8333, 0.1247], ["C", 0.0, 0.3333, 0.1247], ["Si", 0.1667, 0.6667, 0.1663], ["Si", 0.3333, 0.0, 0.1663], ["Si", 0.1667, 0.1667, 0.1663], ["Si", 0.3333, 0.5, 0.1663], ["Si", 0.5, 0.8333, 0.1663], ["Si", 0.5, 0.3333, 0.1663], ["Si", 0.6667, 0.6667, 0.1663], ["Si", 0.8333, 0.0, 0.1663], ["Si", 0.6667, 0.1667, 0.1663], ["Si", 0.8333, 0.5, 0.1663], ["Si", 0.0, 0.8333, 0.1663], ["Si", 0.0, 0.3333, 0.1663], ["C", 1.0, 0.5, 0.18], ["C", 0.1667, 0.8333, 0.18], ["C", 0.0, 0.0, 0.18], ["C", 0.1667, 0.3333, 0.18], ["C", 0.3333, 0.6667, 0.18], ["C", 0.3333, 0.1667, 0.18], ["C", 0.5, 0.5, 0.18], ["C", 0.6667, 0.8333, 0.18], ["C", 0.5, 1.0, 0.18], ["C", 0.6667, 0.3333, 0.18], ["C", 0.8333, 0.6667, 0.18], ["C", 0.8333, 0.1667, 0.18], ["Si", 1.0, 0.5, 0.2217], ["Si", 0.1667, 0.8333, 0.2217], ["Si", 0.0, 0.0, 0.2217], ["Si", 0.1667, 0.3333, 0.2217], ["Si", 0.3333, 0.6667, 0.2217], ["Si", 0.3333, 0.1667, 0.2217], ["Si", 0.5, 0.5, 0.2217], ["Si", 0.6667, 0.8333, 0.2217], ["Si", 0.5, 1.0, 0.2217], ["Si", 0.6667, 0.3333, 0.2217], ["Si", 0.8333, 0.6667, 0.2217], ["Si", 0.8333, 0.1667, 0.2217], ["C", 0.1667, 0.6667, 0.2356], ["C", 0.3333, 0.0, 0.2356], ["C", 0.1667, 0.1667, 0.2356], ["C", 0.3333, 0.5, 0.2356], ["C", 0.5, 0.8333, 0.2356], ["C", 0.5, 0.3333, 0.2356], ["C", 0.6667, 0.6667, 0.2356], ["C", 0.8333, 0.0, 0.2356], ["C", 0.6667, 0.1667, 0.2356], ["C", 0.8333, 0.5, 0.2356], ["C", 0.0, 0.8333, 0.2356], ["C", 0.0, 0.3333, 0.2356], ["H", 0.1667, 0.6667, 0.2591], ["H", 0.3333, 0.0, 0.2591], ["H", 0.1667, 0.1667, 0.2591], ["H", 0.3333, 0.5, 0.2591], ["H", 0.5, 0.8333, 0.2591], ["H", 0.5, 0.3333, 0.2591], ["H", 0.6667, 0.6667, 0.2591], ["H", 0.8333, 0.0, 0.2591], ["H", 0.6667, 0.1667, 0.2591], ["H", 0.8333, 0.5, 0.2591], ["H", 0.0, 0.8333, 0.2591], ["H", 0.0, 0.3333, 0.2591], ["Mg", 0.0285, 0.1677, 0.6585], ["O", 0.152, 0.7171, 0.7399], ["O", 0.236, 0.4541, 0.9001], ["O", 0.031, 0.9065, 0.7435], ["Mg", 0.429, 0.814, 0.667], ["O", 0.7014, 0.6999, 0.9182], ["O", 0.7557, 0.864, 0.8665], ["O", 0.8295, 0.1802, 0.9645], ["O", 0.1782, 0.4379, 0.7499], ["O", 0.3721, 0.9196, 0.8601], ["Mg", 0.3259, 0.4907, 0.9443], ["Ge", 0.3935, 0.0853, 0.6642], ["O", 0.9569, 0.3226, 0.919], ["O", 0.1046, 0.6981, 0.8424], ["Mg", 0.6743, 0.5163, 0.9414], ["O", 0.0177, 0.7417, 0.6904], ["Ge", 0.0455, 0.0344, 0.7196], ["O", 0.1742, 0.3362, 0.6377], ["Ge", 0.6668, 0.7504, 0.6745], ["O", 0.506, 0.9992, 0.9636], ["O", 0.1503, 0.8518, 0.6402], ["O", 0.6369, 0.2057, 0.7563], ["O", 0.5322, 0.8426, 0.9058], ["Ge", 0.687, 0.1229, 0.7832], ["O", 0.9089, 0.0937, 0.7243], ["Ge", 0.8181, 0.3346, 0.944], ["O", 0.6679, 0.3325, 0.6393], ["O", 0.0828, 0.5651, 0.7904], ["O", 0.6162, 0.3054, 0.8611], ["O", 0.6732, 0.3473, 0.9652], ["Mg", 0.0738, 0.9365, 0.7839], ["O", 0.4843, 0.248, 0.685], ["Ge", 0.6959, 0.4644, 0.8412], ["O", 0.1038, 0.0352, 0.6837], ["Mg", 0.3393, 0.8331, 0.904], ["Mg", 0.1732, 0.4999, 0.6599], ["O", 0.1626, 0.3296, 0.9638], ["O", 0.2497, 0.6593, 0.69], ["O", 0.1008, 0.9275, 0.8631], ["Ge", 0.943, 0.1108, 0.8121], ["O", 0.987, 0.137, 0.8512], ["O", 0.7242, 0.1915, 0.7023], ["O", 0.8172, 0.9186, 0.8097], ["Ge", 0.2213, 0.8907, 0.8406], ["O", 0.1707, 0.2191, 0.7307], ["O", 0.9971, 0.4835, 0.6403], ["Mg", 0.0197, 0.1825, 0.9384], ["O", 0.9849, 0.8362, 0.9166], ["O", 0.5106, 0.7211, 0.8134], ["O", 0.0472, 0.3283, 0.6868], ["Ge", 0.9965, 0.8517, 0.6602], ["O", 0.8392, 0.6849, 0.9639], ["Ge", 0.0482, 0.2924, 0.7235], ["O", 0.3302, 0.6554, 0.962], ["O", 0.308, 0.0016, 0.9107], ["Mg", 0.0179, 0.6713, 0.9435], ["O", 0.9859, 0.9986, 0.9627], ["Mg", 0.9626, 0.6308, 0.8831], ["Mg", 0.462, 0.1275, 0.9409], ["Ge", 0.6541, 0.8082, 0.787], ["O", 0.1423, 0.1536, 0.9024], ["O", 0.5074, 0.5947, 0.8708], ["O", 0.8497, 0.6919, 0.64], ["O", 0.8119, 0.4569, 0.8141], ["Mg", 0.8806, 0.8129, 0.8417], ["O", 0.8657, 0.2062, 0.7967], ["Ge", 0.4602, 0.5581, 0.8331], ["O", 0.6213, 0.575, 0.6888], ["O", 0.5182, 0.4794, 0.6395], ["O", 0.8275, 0.4876, 0.9184], ["O", 0.6667, 0.1921, 0.9215], ["Ge", 0.8447, 0.841, 0.9427], ["O", 0.5895, 0.5116, 0.8188], ["Ge", 0.7428, 0.3371, 0.7241], ["O", 0.9836, 0.9861, 0.6367], ["Mg", 0.2471, 0.304, 0.7707], ["O", 0.7347, 0.1238, 0.8662], ["O", 0.9734, 0.4869, 0.9648], ["O", 0.8447, 0.0213, 0.9153], ["Mg", 0.6607, 0.0032, 0.9392], ["O", 0.1616, 0.8293, 0.9643], ["Ge", 0.0914, 0.5426, 0.7531], ["O", 0.5838, 0.8314, 0.6944], ["Ge", 0.1451, 0.9921, 0.9025], ["O", 0.4788, 0.0012, 0.6422], ["Ge", 0.1841, 0.7673, 0.7015], ["O", 0.6489, 0.9521, 0.7669], ["O", 0.7685, 0.4447, 0.6889], ["O", 0.3207, 0.1511, 0.6383], ["Ge", 0.6128, 0.7488, 0.8918], ["O", 0.7503, 0.4876, 0.7431], ["Mg", 0.8338, 0.3186, 0.6635], ["O", 0.6478, 0.8129, 0.64], ["O", 0.0918, 0.1335, 0.7933], ["Ge", 0.0869, 0.4785, 0.8991], ["Ge", 0.8348, 0.0488, 0.8773], ["O", 0.807, 0.6234, 0.8604], ["O", 0.3347, 0.9449, 0.6921], ["Ge", 0.6032, 0.4181, 0.6663], ["Mg", 0.7763, 0.3084, 0.8866], ["O", 0.2528, 0.9804, 0.8068], ["O", 0.8461, 0.8326, 0.6877], ["O", 0.3447, 0.1769, 0.9635], ["O", 0.2907, 0.4089, 0.8331], ["O", 0.8482, 0.1664, 0.6402], ["Mg", 0.6974, 0.0075, 0.7171], ["O", 0.3375, 0.661, 0.6383], ["O", 0.9371, 0.3883, 0.736], ["O", 0.6969, 0.8537, 0.9627], ["O", 0.4265, 0.3115, 0.775], ["O", 0.9704, 0.4502, 0.8694], ["Mg", 0.6115, 0.4873, 0.7713], ["Mg", 0.8184, 0.6382, 0.7102], ["Mg", 0.4308, 0.1444, 0.7863], ["O", 0.5589, 0.0972, 0.8091], ["O", 0.5033, 0.5004, 0.9623], ["O", 0.6617, 0.6889, 0.764], ["Mg", 0.5535, 0.095, 0.8513], ["Ge", 0.9824, 0.6157, 0.8122], ["O", 0.9506, 0.7585, 0.8052], ["Mg", 0.1969, 0.3005, 0.8697], ["O", 0.1358, 0.6616, 0.908]]}, "definitions": "The barrier for holes is the channel's valence edge less the insulator's, and that for electrons is the insulator's conduction edge less the channel's. By our own rule, the glass's valence edge passes over one filled level for every 20 anions, which in oxides usually puts it 0.2 to 0.7 eV under the highest, and with nitrogen can put it further. Its conduction edge passes over up to as many empty levels that are spread over fewer than ten atoms.", "run_times": ["r²SCAN and HSE06 on the channel's crystal (8 atoms): 8 s on 16 vCPUs (Intel Xeon).", "melt, quench and vibrations of the glass with PET-MAD, 6 runs (120 atoms): 2,277 to 2,876 s each on 4 vCPUs (AMD EPYC).", "r²SCAN relaxation of the glass in the DFT code, 6 runs (120 atoms): 166 to 656 s each on 16 vCPUs (AMD EPYC, Intel Xeon).", "levels of the glass in the DFT code, once with HSE06 and twice with dielectric-dependent PBE0, 6 runs (120 atoms): 335 to 704 s each on 16 vCPUs (AMD EPYC).", "melt and quench of the insulator on the channel with PET-MAD, 10 runs (290 atoms): 1,160 to 1,553 s each on 16 vCPUs (AMD EPYC).", "r²SCAN relaxation of the stack in the DFT code, 10 runs (386 atoms): 234 to 552 s each on 16 vCPUs (Intel Xeon)."]}